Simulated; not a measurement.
{"series": "chain-C6* → CCCCC* + C* (chain-C6 is a chain of bare carbon atoms, C6), on the clean faces of conductors", "what_changes": "the face", "about": "These values are gathered from the members' own records, and the series may have further members that aren't given here. A pair of members is compared in the methods that have both. The methods disagree on it if two put it in opposite orders, each by more than any stated margin, and it's otherwise too close to tell if one is within that margin. Signs are counted likewise. A percentage is null where the mean size is within the margin. Agreement between methods doesn't show that they're right.", "quantities": [{"quantity": "the reaction's energy, in eV", "methods_and_checks": ["Plane-wave PAW DFT. rev-vdW-DF2 made the structures and vibrations, from starts that learned potentials proposed, and r²SCAN+rVV10, optB88-vdW and RPBE are single points on those structures. optB88-vdW is close kin to rev-vdW-DF2, so their agreement shows little, and RPBE has no dispersion, so it binds large fragments too weakly. A star marks what is adsorbed. Each fragment is alone in its cell on a clean face, where a film that grows is crowded and rough. Energies are electronic, with no zero-point energy unless they say so. Against 9 binding energies of H, O and small molecules on Ru, Rh and Ir, derived from measurements, the mean absolute error was 0.33 eV (29% of the mean size) in rev-vdW-DF2, 0.49 (43%) in r²SCAN+rVV10, 0.33 (29%) in optB88-vdW and 0.29 (25%) in RPBE. In rev-vdW-DF2, all of them were too strong. RPBE's error is mostly that of NH₃ and two alkanes, which it binds too weakly or not at all. In rev-vdW-DF2, 7 differences between them of over 0.2 eV (0.61 on average) were 25% off, and 100% had the right sign. So rev-vdW-DF2 missed our pass mark (0.2 eV and 25%, with differences under 50% off and 85% right in sign). Trends between faces are barely tested. No measured case had a halogen, a precursor or a large ligand, or was on Mo or a compound. No measured case had B, Si, P, a bare cluster or a C–C scission, and the error in an energy of formation grows with each atom."], "members": [{"member": "Al₃Sc(111)", "note": "C* has an atom of C sunk below the slab's outer ones, and lies 0.60 eV in rev-vdW-DF2 under its lowest pose without that. Sites under a face weren't sought, so another face's or fragment's may have been missed.", "rev-vdW-DF2": -0.41, "r²SCAN+rVV10": -0.43, "optB88-vdW": -0.45, "RPBE": -0.18}, {"member": "Al₃Ta(110)", "rev-vdW-DF2": 0.79, "r²SCAN+rVV10": 0.9, "optB88-vdW": 0.72, "RPBE": 0.92}, {"member": "Al₃Ti(110)", "rev-vdW-DF2": 0.3, "r²SCAN+rVV10": 0.46, "optB88-vdW": 0.26, "RPBE": 0.45}, {"member": "C54-TiSi₂(111)", "note": "chain-C6* moves an atom of the slab by 0.92 Å, so it doesn't simply lie on the face as that was cut. C* moves an atom of the slab by 1.31 Å, so it doesn't simply lie on the face as that was cut.", "rev-vdW-DF2": -0.27, "r²SCAN+rVV10": -0.3, "optB88-vdW": -0.34, "RPBE": -0.26}, {"member": "CoAl(110)", "rev-vdW-DF2": -0.12, "r²SCAN+rVV10": -0.34, "optB88-vdW": -0.01, "RPBE": 0.34}, {"member": "CoSi(100)", "note": "C* moves an atom of the slab by 0.83 Å, so it doesn't simply lie on the face as that was cut.", "rev-vdW-DF2": 0.93, "r²SCAN+rVV10": 0.91, "optB88-vdW": 1.12, "RPBE": 1.62}, {"member": "CoSi₂(111)", "note": "chain-C6* moves an atom of the slab by 0.99 Å, so it doesn't simply lie on the face as that was cut. C* moves an atom of the slab by 1.04 Å, so it doesn't simply lie on the face as that was cut. CCCCC* moves an atom of the slab by 1.28 Å, so it doesn't simply lie on the face as that was cut.", "rev-vdW-DF2": 0.95, "r²SCAN+rVV10": 1.06, "optB88-vdW": 0.83, "RPBE": 0.87}, {"member": "CsCl-type RuSi(110)", "rev-vdW-DF2": 0.64, "r²SCAN+rVV10": 0.5, "optB88-vdW": 0.7, "RPBE": 0.83}, {"member": "Ir(111)", "rev-vdW-DF2": -0.01, "r²SCAN+rVV10": -0.15, "optB88-vdW": 0.09, "RPBE": 0.13}, {"member": "Ir(211)", "rev-vdW-DF2": -0.33, "r²SCAN+rVV10": -0.28, "optB88-vdW": -0.72, "RPBE": -0.82}, {"member": "IrAl(110)", "rev-vdW-DF2": 0.69, "r²SCAN+rVV10": 0.58, "optB88-vdW": 0.72, "RPBE": 0.91}, {"member": "IrSi(011)", "rev-vdW-DF2": 1.15, "r²SCAN+rVV10": 0.77, "optB88-vdW": 1.42, "RPBE": 1.41}, {"member": "MnP-type RhSi(011)", "rev-vdW-DF2": 1.02, "r²SCAN+rVV10": 0.98, "optB88-vdW": 1.06, "RPBE": 1.21}, {"member": "Mo(110)", "rev-vdW-DF2": -0.04, "r²SCAN+rVV10": -0.07, "optB88-vdW": -0.03, "RPBE": 0.03}, {"member": "Mo(321)", "rev-vdW-DF2": -0.33, "r²SCAN+rVV10": -0.34, "optB88-vdW": -0.33, "RPBE": -0.31}, {"member": "Mo₃Si(110)", "rev-vdW-DF2": 0.52, "r²SCAN+rVV10": 0.5, "optB88-vdW": 0.5, "RPBE": 0.49}, {"member": "NbSi₂(10-12)", "rev-vdW-DF2": 0.74, "r²SCAN+rVV10": 0.71, "optB88-vdW": 0.72, "RPBE": 0.71}, {"member": "NiAl(110)", "rev-vdW-DF2": 0.03, "r²SCAN+rVV10": -0.16, "optB88-vdW": 0.1, "RPBE": 0.3}, {"member": "NiSi(111)", "note": "chain-C6* moves an atom of the slab by 1.08 Å, so it doesn't simply lie on the face as that was cut. C* moves distant atoms of the slab by up to 0.46 Å, so its energy may include a change of the face itself. CCCCC* moves distant atoms of the slab by up to 0.54 Å, so its energy may include a change of the face itself.", "rev-vdW-DF2": 0.12, "r²SCAN+rVV10": 0.1, "optB88-vdW": 0.11, "RPBE": -0.11}, {"member": "NiSi₂(111)", "note": "chain-C6* moves an atom of the slab by 1.27 Å, so it doesn't simply lie on the face as that was cut.", "optB88-vdW": 1.87, "RPBE": 1.49}, {"member": "PtSi(011)", "rev-vdW-DF2": 1.66, "r²SCAN+rVV10": 1.51, "optB88-vdW": 1.82, "RPBE": 1.93}, {"member": "Rh(111)", "rev-vdW-DF2": -0.18, "r²SCAN+rVV10": -0.34, "optB88-vdW": -0.08, "RPBE": -0.08}, {"member": "Rh(211)", "rev-vdW-DF2": -0.32, "r²SCAN+rVV10": -0.49, "optB88-vdW": -0.27, "RPBE": -0.28}, {"member": "RhAl(110)", "rev-vdW-DF2": 1.27, "r²SCAN+rVV10": 1.35, "optB88-vdW": 1.29, "RPBE": 1.45}, {"member": "Ru(0001)", "rev-vdW-DF2": -0.51, "r²SCAN+rVV10": -0.6, "optB88-vdW": -0.49, "RPBE": -0.52}, {"member": "Ru(10-15)", "rev-vdW-DF2": -0.05, "r²SCAN+rVV10": -0.05, "optB88-vdW": 0.03, "RPBE": -0.04}, {"member": "RuAl(100)", "rev-vdW-DF2": 0.42, "r²SCAN+rVV10": 0.64, "optB88-vdW": 0.4, "RPBE": 0.5}, {"member": "TaSi₂(10-12)", "note": "C* moves an atom of the slab by 0.83 Å, so it doesn't simply lie on the face as that was cut.", "rev-vdW-DF2": 0.91, "r²SCAN+rVV10": 0.93, "optB88-vdW": 0.89, "RPBE": 0.92}, {"member": "tetragonal MoSi₂(112)", "note": "C* moves distant atoms of the slab by up to 0.43 Å, so its energy may include a change of the face itself. CCCCC* moves an atom of the slab by 1.08 Å, so it doesn't simply lie on the face as that was cut.", "rev-vdW-DF2": 0.84, "r²SCAN+rVV10": 0.89, "optB88-vdW": 0.79, "RPBE": 0.81}, {"member": "tetragonal WSi₂(112)", "note": "C* moves distant atoms of the slab by up to 0.41 Å, so its energy may include a change of the face itself. CCCCC* moves an atom of the slab by 1.09 Å, so it doesn't simply lie on the face as that was cut.", "rev-vdW-DF2": 0.66, "r²SCAN+rVV10": 0.71, "optB88-vdW": 0.62, "RPBE": 0.64}, {"member": "γ-TiAl(110)", "rev-vdW-DF2": -0.26, "r²SCAN+rVV10": -0.38, "optB88-vdW": -0.24, "RPBE": -0.22}, {"member": "δ-Ni₂Si(100)", "rev-vdW-DF2": 0.96, "r²SCAN+rVV10": 0.78, "optB88-vdW": 1.01, "RPBE": 1.09}, {"member": "θ-CuAl₂(001)", "note": "CCCCC* moves distant atoms of the slab by up to 0.49 Å, so its energy may include a change of the face itself.", "rev-vdW-DF2": -0.01, "r²SCAN+rVV10": -0.02, "optB88-vdW": -0.07, "RPBE": -0.07}]}, {"quantity": "the barrier, as the rise from the reactants to the highest of them, the top and the products, in eV", "methods_and_checks": ["Plane-wave PAW DFT. rev-vdW-DF2 made the structures and vibrations, from starts that learned potentials proposed, and r²SCAN+rVV10, optB88-vdW and RPBE are single points on those structures. optB88-vdW is close kin to rev-vdW-DF2, so their agreement shows little, and RPBE has no dispersion, so it binds large fragments too weakly. A star marks what is adsorbed. Each fragment is alone in its cell on a clean face, where a film that grows is crowded and rough. Energies are electronic, with no zero-point energy unless they say so. Against 15 barriers of small molecules on Ru, Rh, Ir and NiAl, derived from measurements (three are those of functionals that match molecular beams, one of them RPBE), the mean absolute error was 0.41 eV (46% of the mean size) in rev-vdW-DF2, 0.50 (55%) in r²SCAN+rVV10, 0.35 (39%) in optB88-vdW and 0.16 (18%) in RPBE. On average rev-vdW-DF2 put the 7 from the gas 0.56 eV (77%) too low, the 5 splittings on the surface 0.29 eV (31%) too low and the 3 recombinations 0.28 eV (22%) too high. In rev-vdW-DF2, 29 differences between them of over 0.2 eV (0.87 on average) were 58% off, and 86% had the right sign. So rev-vdW-DF2 missed our pass mark (0.2 eV and 25%, with differences under 50% off and 85% right in sign). RPBE met it. Trends between faces are barely tested. No measured case had a halogen, a precursor or a large ligand, or was on Mo or a silicide. No measured case had B, Si, P, a bare cluster or a C–C scission, and the error in an energy of formation grows with each atom."], "members": [{"member": "Al₃Sc(111)", "note": "C* has an atom of C sunk below the slab's outer ones, and lies 0.60 eV in rev-vdW-DF2 under its lowest pose without that. Sites under a face weren't sought, so another face's or fragment's may have been missed. The top moves an atom of the slab by 0.94 Å, so it doesn't simply lie on the face as that was cut.", "rev-vdW-DF2": 1.41, "r²SCAN+rVV10": 1.45, "optB88-vdW": 1.3, "RPBE": 1.71}, {"member": "Al₃Ta(110)", "rev-vdW-DF2": 1.31, "r²SCAN+rVV10": 1.49, "optB88-vdW": 1.23, "RPBE": 1.49}, {"member": "Al₃Ti(110)", "rev-vdW-DF2": 1.26, "r²SCAN+rVV10": 1.43, "optB88-vdW": 1.25, "RPBE": 1.35}, {"member": "C54-TiSi₂(111)", "note": "chain-C6* moves an atom of the slab by 0.92 Å, so it doesn't simply lie on the face as that was cut. C* moves an atom of the slab by 1.31 Å, so it doesn't simply lie on the face as that was cut. The top moves an atom of the slab by 1.41 Å, so it doesn't simply lie on the face as that was cut.", "rev-vdW-DF2": 1.33, "r²SCAN+rVV10": 1.38, "optB88-vdW": 1.21, "RPBE": 1.43}, {"member": "CoAl(110)", "rev-vdW-DF2": 1.39, "r²SCAN+rVV10": 1.23, "optB88-vdW": 1.47, "RPBE": 1.78}, {"member": "CoSi(100)", "note": "C* moves an atom of the slab by 0.83 Å, so it doesn't simply lie on the face as that was cut. ", "rev-vdW-DF2": 1.54, "r²SCAN+rVV10": 1.44, "optB88-vdW": 1.72, "RPBE": 2.04}, {"member": "CoSi₂(111)", "note": "chain-C6* moves an atom of the slab by 0.99 Å, so it doesn't simply lie on the face as that was cut. C* moves an atom of the slab by 1.04 Å, so it doesn't simply lie on the face as that was cut. CCCCC* moves an atom of the slab by 1.28 Å, so it doesn't simply lie on the face as that was cut. The top moves an atom of the slab by 1.25 Å, so it doesn't simply lie on the face as that was cut. The minimum just after the top lies 0.22 eV below the products apart, so the way back from there is that much higher.", "rev-vdW-DF2": 1.29, "r²SCAN+rVV10": 1.38, "optB88-vdW": 1.19, "RPBE": 1.28}, {"member": "CsCl-type RuSi(110)", "note": "The top moves an atom of the slab by 0.79 Å, so it doesn't simply lie on the face as that was cut. ", "rev-vdW-DF2": 2.03, "r²SCAN+rVV10": 2.15, "optB88-vdW": 1.95, "RPBE": 2.06}, {"member": "Ir(111)", "rev-vdW-DF2": 1.43, "r²SCAN+rVV10": 1.43, "optB88-vdW": 1.51, "RPBE": 1.54}, {"member": "Ir(211)", "rev-vdW-DF2": 1.26, "r²SCAN+rVV10": 1.45, "optB88-vdW": 0.98, "RPBE": 0.86}, {"member": "IrAl(110)", "rev-vdW-DF2": 1.98, "r²SCAN+rVV10": 2.04, "optB88-vdW": 1.97, "RPBE": 2.02}, {"member": "IrSi(011)", "rev-vdW-DF2": 1.98, "r²SCAN+rVV10": 1.97, "optB88-vdW": 2.22, "RPBE": 2.28}, {"member": "MnP-type RhSi(011)", "rev-vdW-DF2": 2.15, "r²SCAN+rVV10": 2.32, "optB88-vdW": 2.11, "RPBE": 2.14}, {"member": "Mo(110)", "rev-vdW-DF2": 1.5, "r²SCAN+rVV10": 1.62, "optB88-vdW": 1.52, "RPBE": 1.5}, {"member": "Mo(321)", "rev-vdW-DF2": 1.11, "r²SCAN+rVV10": 1.18, "optB88-vdW": 1.09, "RPBE": 1.12}, {"member": "Mo₃Si(110)", "rev-vdW-DF2": 1.03, "r²SCAN+rVV10": 1.05, "optB88-vdW": 1.06, "RPBE": 1.06}, {"member": "NbSi₂(10-12)", "note": "The top moves an atom of the slab by 1.11 Å, so it doesn't simply lie on the face as that was cut.", "rev-vdW-DF2": 2.05, "r²SCAN+rVV10": 2.07, "optB88-vdW": 2.08, "RPBE": 1.95}, {"member": "NiAl(110)", "rev-vdW-DF2": 1.46, "r²SCAN+rVV10": 1.45, "optB88-vdW": 1.44, "RPBE": 1.62}, {"member": "NiSi(111)", "note": "chain-C6* moves an atom of the slab by 1.08 Å, so it doesn't simply lie on the face as that was cut. C* moves distant atoms of the slab by up to 0.46 Å, so its energy may include a change of the face itself. CCCCC* moves distant atoms of the slab by up to 0.54 Å, so its energy may include a change of the face itself.", "rev-vdW-DF2": 1.87, "r²SCAN+rVV10": 2.27, "optB88-vdW": 1.76, "RPBE": 1.48}, {"member": "NiSi₂(111)", "note": "On the lowest proposed path DFT found no saddle, and its products relaxed straight back to the reactants. The path may rise further, so the barrier is a lower bound for it. chain-C6* moves an atom of the slab by 1.27 Å, so it doesn't simply lie on the face as that was cut. The top moves an atom of the slab by 1.01 Å, so it doesn't simply lie on the face as that was cut.", "optB88-vdW": 1.87, "RPBE": 1.6}, {"member": "PtSi(011)", "rev-vdW-DF2": 2.6, "r²SCAN+rVV10": 2.64, "optB88-vdW": 2.68, "RPBE": 2.81}, {"member": "Rh(111)", "rev-vdW-DF2": 1.2, "r²SCAN+rVV10": 1.16, "optB88-vdW": 1.32, "RPBE": 1.29}, {"member": "Rh(211)", "rev-vdW-DF2": 1.12, "r²SCAN+rVV10": 1.11, "optB88-vdW": 1.12, "RPBE": 1.12}, {"member": "RhAl(110)", "rev-vdW-DF2": 2.46, "r²SCAN+rVV10": 2.63, "optB88-vdW": 2.5, "RPBE": 2.43}, {"member": "Ru(0001)", "rev-vdW-DF2": 1.09, "r²SCAN+rVV10": 1.16, "optB88-vdW": 1.12, "RPBE": 1.08}, {"member": "Ru(10-15)", "rev-vdW-DF2": 1.14, "r²SCAN+rVV10": 1.22, "optB88-vdW": 1.18, "RPBE": 1.18}, {"member": "RuAl(100)", "rev-vdW-DF2": 1.64, "r²SCAN+rVV10": 1.8, "optB88-vdW": 1.69, "RPBE": 2.04}, {"member": "TaSi₂(10-12)", "note": "C* moves an atom of the slab by 0.83 Å, so it doesn't simply lie on the face as that was cut. The top moves an atom of the slab by 0.78 Å, so it doesn't simply lie on the face as that was cut.", "rev-vdW-DF2": 1.91, "r²SCAN+rVV10": 1.98, "optB88-vdW": 1.91, "RPBE": 1.96}, {"member": "tetragonal MoSi₂(112)", "note": "On the lowest proposed path DFT couldn't converge this step's saddle, so the barrier is only an estimate, which may be too high or too low. C* moves distant atoms of the slab by up to 0.43 Å, so its energy may include a change of the face itself. CCCCC* moves an atom of the slab by 1.08 Å, so it doesn't simply lie on the face as that was cut. The top moves an atom of the slab by 1.07 Å, so it doesn't simply lie on the face as that was cut.", "rev-vdW-DF2": 1.91, "r²SCAN+rVV10": 2.05, "optB88-vdW": 1.82, "RPBE": 1.93}, {"member": "tetragonal WSi₂(112)", "note": "On the lowest proposed path DFT couldn't converge this step's saddle, so the barrier is only an estimate, which may be too high or too low. C* moves distant atoms of the slab by up to 0.41 Å, so its energy may include a change of the face itself. CCCCC* moves an atom of the slab by 1.09 Å, so it doesn't simply lie on the face as that was cut. The top moves an atom of the slab by 1.0 Å, so it doesn't simply lie on the face as that was cut.", "rev-vdW-DF2": 1.85, "r²SCAN+rVV10": 2.01, "optB88-vdW": 1.76, "RPBE": 1.87}, {"member": "γ-TiAl(110)", "note": "The top moves an atom of the slab by 1.2 Å, so it doesn't simply lie on the face as that was cut. ", "rev-vdW-DF2": 1.37, "r²SCAN+rVV10": 1.57, "optB88-vdW": 1.41, "RPBE": 1.46}, {"member": "δ-Ni₂Si(100)", "rev-vdW-DF2": 1.61, "r²SCAN+rVV10": 1.56, "optB88-vdW": 1.69, "RPBE": 1.76}, {"member": "θ-CuAl₂(001)", "note": "CCCCC* moves distant atoms of the slab by up to 0.49 Å, so its energy may include a change of the face itself. The top moves an atom of the slab by 0.77 Å, so it doesn't simply lie on the face as that was cut.", "rev-vdW-DF2": 1.47, "r²SCAN+rVV10": 1.59, "optB88-vdW": 1.35, "RPBE": 1.5}]}]}